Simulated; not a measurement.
{"formula": "Y(SeO3)F", "space_group": "P2_1/c", "property": "elastic stiffness", "method": {"name": "r²SCAN, from the stresses under strains of about 1% with the atoms relaxed, at 0 K", "program": "dft", "known_error": "In our tests of r²SCAN on semiconductors and insulators without moments, the bulk modulus was typically 6% from the measured one (167 crystals), and the shear modulus 4%, mostly too high (57)."}, "notes": ["The constants are the independent ones, in Voigt's notation, with x along a and y in the plane of a and b.", "The first three moduli are a polycrystal's, as Hill's means of Reuss's and Voigt's bounds, and they give the sound speeds and the Debye temperature. The hydrostatic bulk modulus is a single crystal's, in the limit of zero pressure. The minimum conductivity is Cahill's estimate of what vibrations alone would carry in the same solid fully disordered, at high temperature, and isn't the crystal's.", "An elastically stable crystal can still have unstable vibrations.", "The remaining notes are on the crystal's structure and ground state.", "The gap in r²SCAN is typically 20 to 30% too narrow, by our tests."], "structure": {"cell": {"a": 6.589, "b": 6.911, "c": 7.193, "beta": 98.97}, "sites": [["Y", "4e", 0.1407, 0.1399, 0.324], ["Se", "4e", 0.3522, 0.6181, 0.2893], ["O", "4e", 0.1761, 0.032, 0.6495], ["O", "4e", 0.1781, 0.6957, 0.7804], ["O", "4e", 0.488, 0.1848, 0.3602], ["F", "4e", 0.166, 0.1167, 0.0241]], "relaxed_in": "r²SCAN", "starting_structure": "a calculated one from the Materials Project"}, "values": {"bulk_modulus_GPa": 70.2, "shear_modulus_GPa": 45.4, "young_modulus_GPa": 112, "poisson_ratio": 0.23, "elastically_stable": true, "elastic_constants_GPa": {"C11": 212, "C12": 34.6, "C13": 32.3, "C22": 123, "C23": 32.9, "C33": 132, "C44": 42.7, "C55": 32.5, "C66": 41.6, "C15": -7.3, "C25": -12.8, "C35": -12.3, "C46": -4.9}, "density_g_per_cm3": 4.82, "hydrostatic_bulk_modulus_GPa": 66.3, "bulk_modulus_bounds_GPa": [66.3, 74.1], "shear_modulus_bounds_GPa": [43.0, 47.8], "universal_anisotropy_index": 0.68, "bulk_over_shear_modulus": 1.54, "young_moduli_along_x_y_z_GPa": [198, 108, 118], "linear_compressibilities_along_x_y_z_per_TPa": [2.98, 6.33, 5.76], "longitudinal_sound_speed_km_per_s": 5.21, "transverse_sound_speed_km_per_s": 3.07, "mean_sound_speed_km_per_s": 3.4, "debye_temperature_K": 425, "minimum_lattice_thermal_conductivity_W_per_m_K": 1.1}, "ground_state": {"method": "r²SCAN", "program": "dft", "energy_above_hull_meV_per_atom": 3, "magnetic_order": "none"}, "run_times": {"this_property": ["r²SCAN relaxation in a fixed cell for the elastic constants, 9 runs (24 atoms, 60 k-points): from 16 s (2 steps) to 35 s (6 steps) on 16 vCPUs (AMD EPYC), summing to 4.0 min."]}}